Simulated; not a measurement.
{"material": "amorphous Ge₅₀S₅₀", "family": "selector and phase-change alloys", "design": {"base": "Ge", "second": "S", "second_percent": 50, "third": null, "third_percent": 0, "fourth": null, "fourth_percent": 0}, "nominal_atomic_percent": {"Ge": 50.0, "S": 50.0}, "method": "One cell of this glass, which learned potentials quenched from the melt and DFT then relaxed. One cell's values scatter about the glass's. The melts were cooled under a load, which was chosen to bring six trial glasses near their measured densities. So fast a quench leaves more disorder than a real glass has, and the composition may really crystallise or unmix. VASP then calculated the cells in r²SCAN+rVV10 at one k-point, without spin. A learned potential proposes how the ions follow a strain or a field, and directions in which it slides are pinned. That can leave one cell's modulus a fifth too high. The moduli are Voigt's averages, an upper bound. Neighbours are counted within 0.4 Å of the sum of their covalent radii but not across four-membered rings, and their means are over the atoms. The mean bond length averages each kind of bond's median. The formation energy is from the elements' crystals and molecules, with no correction. The electrons' responses are plain r²SCAN's. The spectrum is of independent electrons on a finer mesh, with the empty bands raised by HSE06's shift. Tauc's line is fitted where α is 100,000 to 400,000 per cm. The index is at 1550 nm, from that spectrum alone. The index leaves out the defects' absorption, below the Tauc gap or under 0.25 eV in r²SCAN. A nearly gapless cell's index can be a fifth from the others'.", "check_against_measurements": {"summary": "Against measurements on chalcogenide films and glasses, this method's mean error, and its root-mean-square error in a change, were: density 3% low and 4% (32 cases, and 1 with no value); Young's modulus 14% low and 20% (32 cases); index 7% high and 11% (18 cases); dielectric constant κ 4% high and 24% (8 cases, and 2 with no value); Tauc gap 22% low and 29% (27 cases). Over amorphous materials of all sorts, they were 1% high and 2% for 50 bond lengths, and 1% high and 13% for 53 coordination numbers. Between like materials the Tauc gap did no better than predicting no change. There were too few cases to judge dielectric constant κ. No formation energy or thermal conductivity was compared.", "properties": {"density": {"bar": "met", "least_change_taken_as_resolved": "10%"}, "Young's modulus": {"bar": "missed, with an error in a change of 20%, against a bar of 13% and 44% for predicting no change", "least_change_taken_as_resolved": "22%"}, "refractive index": {"bar": "missed, with an error in a change of 11%, against a bar of 3.5% and 22% for predicting no change", "least_change_taken_as_resolved": "13%"}, "mean bond length": {"bar": "missed, with an error in a change of 2.7% among films, against a bar of 2% and 22% for predicting no change", "least_change_taken_as_resolved": "4%"}, "mean coordination number": {"bar": "missed, with an error in a change of 13% (15% among films), against a bar of 10% and 69% for predicting no change", "least_change_taken_as_resolved": "17%"}}, "failed": {"Tauc gap, between like materials": "an error in a change of 29%, against a bar of 9% and 24% for predicting no change"}}, "atoms_in_the_cell": {"Ge": 50, "S": 50}, "density_g_per_cm3": 3.679, "youngs_modulus_gpa": 33.622, "mean_coordination": 2.98, "mean_bond_length_angstrom": 2.366, "formation_energy_ev_per_atom": -0.164, "refractive_index": 3.372, "tauc_gap_ev": 0.725, "bulk_modulus_gpa": 24.888, "shear_modulus_gpa": 13.187, "hse06_gap_between_levels_at_gamma_ev": 0.572, "failures": ["It gave no response to a field. The electrons didn't reach self-consistency."], "structure_from_the_learned_potential": {"cubic_cell_side_angstrom": 13.269, "positions_angstrom": {"Ge": [[3.644, 2.995, 12.174], [7.035, 5.26, 9.904], [10.336, 11.052, 10.332], [4.407, 9.186, 13.205], [2.611, 11.571, 8.808], [4.499, 7.114, 7.828], [0.566, 12.635, 3.977], [7.771, 3.941, 2.023], [5.596, 9.437, 7.376], [13.044, 2.069, 4.498], [3.034, 1.739, 10.103], [9.318, 11.661, 1.925], [8.231, 11.219, 9.023], [9.495, 8.566, 12.756], [9.294, 10.491, 5.765], [12.296, 7.712, 10.776], [6.203, 9.994, 4.97], [6.678, 12.757, 10.236], [0.738, 2.197, 9.185], [3.188, 8.52, 2.728], [4.729, 5.258, 12.605], [7.124, 2.305, 12.753], [10.088, 5.282, 11.935], [13.015, 0.211, 8.073], [2.19, 5.02, 1.213], [0.296, 4.246, 5.818], [4.474, 0.25, 5.939], [10.954, 2.993, 7.948], [10.128, 4.11, 5.017], [5.583, 7.945, 2.098], [5.394, 3.616, 5.723], [6.031, 0.33, 2.556], [5.795, 5.522, 1.55], [1.186, 7.485, 8.116], [0.19, 10.36, 5.128], [3.994, 2.399, 2.825], [3.684, 10.222, 4.392], [2.045, 12.01, 1.169], [8.411, 7.44, 4.986], [0.912, 9.783, 9.114], [10.088, 12.214, 12.644], [10.944, 7.492, 2.147], [5.435, 1.502, 9.306], [8.759, 0.684, 4.477], [4.859, 11.686, 11.514], [1.251, 7.29, 3.656], [11.241, 1.973, 11.213], [7.323, 9.959, 1.963], [1.534, 6.36, 5.891], [12.183, 11.152, 8.595]], "S": [[2.956, 12.231, 3.494], [1.815, 12.98, 7.224], [7.701, 9.779, 12.852], [10.188, 11.985, 4.151], [2.212, 9.656, 6.053], [11.719, 9.984, 6.685], [1.382, 3.758, 7.775], [11.005, 2.694, 3.543], [4.776, 11.489, 8.16], [6.121, 7.603, 4.481], [10.165, 8.695, 10.541], [12.969, 3.294, 10.809], [12.505, 6.658, 8.861], [1.871, 3.017, 0.327], [10.191, 1.266, 9.408], [12.129, 6.14, 12.321], [4.991, 1.38, 12.933], [6.484, 12.798, 4.69], [8.822, 12.272, 7.152], [11.245, 9.256, 0.592], [9.0, 3.205, 6.687], [7.407, 9.151, 8.698], [6.834, 3.031, 10.363], [11.626, 5.512, 5.862], [8.376, 0.552, 2.028], [5.878, 6.602, 11.219], [8.706, 5.342, 3.798], [2.926, 6.705, 9.363], [5.094, 11.42, 0.446], [6.337, 5.673, 7.853], [6.072, 1.648, 7.173], [0.417, 5.571, 2.388], [0.581, 9.191, 11.273], [2.795, 6.413, 12.869], [12.774, 8.699, 3.618], [9.301, 5.488, 9.84], [8.036, 0.226, 11.96], [4.13, 9.679, 10.946], [2.776, 12.822, 10.854], [6.366, 2.678, 3.492], [3.899, 4.873, 2.739], [8.859, 6.478, 0.12], [2.248, 9.553, 0.934], [9.074, 8.634, 3.047], [10.11, 3.229, 12.736], [11.839, 1.13, 6.379], [3.439, 2.404, 5.118], [11.921, 0.322, 12.49], [3.741, 6.126, 5.928], [13.125, 11.989, 1.952]]}}, "structure_relaxed_by_dft": {"cubic_cell_side_angstrom": 13.318, "positions_angstrom": {"Ge": [[3.66, 3.015, 12.087], [7.201, 5.382, 9.992], [10.388, 11.024, 10.327], [4.395, 9.256, 13.264], [2.644, 11.617, 8.87], [4.572, 7.067, 7.847], [0.638, 12.735, 4.061], [7.795, 3.957, 1.979], [5.616, 9.383, 7.436], [13.048, 2.161, 4.508], [3.071, 1.797, 9.91], [9.358, 11.68, 2.031], [8.246, 11.127, 9.123], [9.54, 8.583, 12.842], [9.247, 10.499, 5.843], [12.368, 7.731, 10.848], [6.199, 9.986, 5.04], [6.821, 12.794, 10.297], [0.661, 2.163, 9.314], [3.206, 8.498, 2.757], [4.697, 5.301, 12.547], [7.19, 2.352, 12.769], [10.214, 5.299, 12.01], [13.051, 0.201, 8.071], [2.178, 5.024, 1.16], [0.175, 4.255, 5.911], [4.582, 0.256, 5.971], [10.971, 2.965, 7.956], [10.113, 4.207, 5.055], [5.6, 7.956, 2.062], [5.483, 3.595, 5.706], [6.192, 0.284, 2.439], [5.801, 5.522, 1.448], [1.189, 7.497, 8.161], [0.2, 10.404, 5.125], [3.941, 2.365, 2.798], [3.682, 10.213, 4.431], [2.056, 12.043, 1.196], [8.431, 7.438, 4.996], [0.909, 9.828, 9.094], [10.204, 12.231, 12.644], [11.018, 7.516, 2.202], [5.567, 1.517, 9.345], [8.741, 0.743, 4.545], [4.904, 11.744, 11.507], [1.27, 7.257, 3.706], [11.188, 2.039, 11.239], [7.34, 9.967, 1.966], [1.532, 6.321, 5.961], [12.209, 11.18, 8.573]], "S": [[3.029, 12.232, 3.506], [1.85, 13.052, 7.285], [7.728, 9.798, 12.929], [10.115, 12.048, 4.263], [2.223, 9.698, 6.101], [11.758, 10.003, 6.648], [1.328, 3.703, 7.814], [10.997, 2.783, 3.585], [4.816, 11.443, 8.24], [6.146, 7.624, 4.502], [10.22, 8.66, 10.633], [12.812, 3.441, 10.722], [12.545, 6.661, 8.93], [1.852, 3.051, 0.221], [9.986, 1.434, 9.481], [12.232, 6.2, 12.45], [5.006, 1.507, 13.095], [6.507, 12.849, 4.642], [8.807, 12.257, 7.268], [11.306, 9.261, 0.631], [9.014, 3.288, 6.74], [7.496, 9.057, 8.666], [6.677, 3.224, 10.495], [11.613, 5.649, 5.842], [8.555, 0.588, 2.099], [5.856, 6.714, 11.213], [8.521, 5.312, 3.912], [2.985, 6.799, 9.403], [5.046, 11.466, 0.425], [6.491, 5.739, 7.904], [6.196, 1.675, 7.171], [0.438, 5.552, 2.414], [0.566, 9.27, 11.294], [2.768, 6.49, 12.924], [12.876, 8.713, 3.56], [9.538, 5.471, 9.886], [8.068, 0.174, 12.136], [4.144, 9.696, 11.013], [2.835, 12.913, 10.864], [6.324, 2.647, 3.346], [3.896, 4.857, 2.679], [8.875, 6.48, 0.062], [2.236, 9.543, 0.982], [9.114, 8.693, 3.072], [10.183, 3.27, 12.882], [11.862, 1.06, 6.344], [3.517, 2.381, 5.152], [12.008, 0.346, 12.374], [3.752, 6.068, 5.969], [13.193, 12.162, 2.008]]}}, "run_times": ["melt and quench on a learned NEP in LAMMPS, and an anneal on PET-MAD-S 1.6, 6 runs (100 atoms): 1,408 to 1,662 s each on 4 vCPUs (AMD EPYC).", "r²SCAN+rVV10 relaxation in VASP, 6 runs (100 atoms): 354 to 883 s each on 16 vCPUs (AMD EPYC, Intel Xeon).", "r²SCAN response to a field in VASP, 3 runs (100 atoms): 868 to 2,452 s each on 16 vCPUs (AMD EPYC, Intel Xeon).", "r²SCAN+rVV10 force constants in VASP, 3 runs (100 atoms): 383 to 588 s each on 16 vCPUs (AMD EPYC, Intel Xeon).", "r²SCAN+rVV10 elastic constants in VASP, 6 runs (100 atoms): 597 to 1,212 s each on 16 vCPUs (AMD EPYC, Intel Xeon).", "HSE06 levels in VASP, 4 runs (100 atoms): 102 to 167 s each on 16 vCPUs (AMD EPYC, Intel Xeon).", "r²SCAN optical spectrum in VASP, 4 runs (100 atoms): 361 to 754 s each on 16 vCPUs (AMD EPYC, Intel Xeon).", "r²SCAN response to a field in VASP, with no result: 4,516 s on 16 vCPUs (Intel Xeon)."]}